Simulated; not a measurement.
{"formula": "CaLa2YTe4", "space_group": "P2/m", "property": "optical response and colour of a metal", "method": {"name": "r²SCAN+rVV10", "program": "dft", "known_error": "In our tests on 21 metals, its reflectance near 633 nm missed the measured one by 4 percentage points in the median, but by 19 to 28 in copper, TiN and AuAl₂, and in an earlier test by 38 in VN."}, "notes": ["The spectrum is that of independent particles, without local fields or spin–orbit coupling. The free electrons' damping isn't calculated, but taken as 0.1 eV. The transitions between bands are smeared by 0.1 eV, and their lifetimes, which would smooth peaks and dips, are left out.", "A reflectance is a flat surface's at normal incidence, and the colour is that of its mirror reflection in daylight. They and ε are means over polarisations. The film is free-standing and has that mean ε, and the sunlight is AM1.5G. The sphere is far smaller than the wavelength, and a value for a range is a mean over photon energy. The dip is the lowest clear local minimum from 390 to 750 nm, and its place is only rough.", "r²SCAN+rVV10 misplaces the f levels of La, so the transitions from or to them are unreliable.", "The lowest plasmon is taken as the first energy at which ε₁ rises through zero with an ε₂ under 2, or under 5 if that zero is sharp. The strongest peak of energy loss can lie far higher. Over 8 eV ε₁ often grazes zero, so the plasmon can be many eV wide, and another zero could have counted. Its energy hasn't been tested against measurement."], "structure": {"cell": {"a": 7.74, "b": 4.45, "c": 7.825, "beta": 108.9}, "sites": [["Ca", "1a", 0, 0, 0], ["La", "1f", 0, 0.5, 0.5], ["La", "1g", 0.5, 0, 0.5], ["Y", "1e", 0.5, 0.5, 0], ["Te", "2m", 0.2566, 0, 0.766], ["Te", "2n", 0.2468, 0.5, 0.2351]], "relaxed_in": "r²SCAN+rVV10", "starting_structure": "a calculated one from the Alexandria database"}, "values": {"unscreened_plasma_energy_of_free_electrons_eV": 3.99, "least_unscreened_plasma_energy_over_polarisations_eV": 3.75, "polarisation_of_plasmon_and_onset": "in the direction in which the crystal conducts best", "lowest_plasmon_eV": 14.67, "interband_onset_eV": null, "reflectance_percent": {"450 nm": 17, "550 nm": 11, "633 nm": 21, "650 nm": 23}, "permittivity_at_633_nm": {"ε1": 0.56, "ε2": 3.0}, "dip_in_reflectance": {"wavelength_nm": 530, "reflectance_percent": 10}, "interband_ε2": {"0.5 eV": 22, "0.75 eV": 4.5, "1 eV": 2.1, "1.25 eV": 1.9, "1.5 eV": 2.5, "2 eV": 2.6, "3 eV": 2.3, "5 eV": 9.2}, "colour_CIELAB": {"L*": 43, "a*": 18, "b*": -8, "C*": 20}, "sunlight_absorbed_by_an_opaque_piece_percent": 57, "daylight_through_a_10_nm_film_percent": 80, "width_of_hyperbolic_range_eV": 0.0, "absorption_of_a_small_sphere_in_water_um2_per_um3": {"400 to 700 nm": 13, "700 to 1350 nm": 25}, "mean_interband_ε2_from_800_to_2500_nm": 4.3}, "ground_state": {"method": "r²SCAN+rVV10", "program": "dft", "energy_above_hull_meV_per_atom": 27, "magnetic_order": "none"}, "notes_on_the_results": {"notes": ["The free electrons' plasma energy is 3.99 eV (4.2 along b, 4.0 at 8° from c and 3.8 nearly perpendicular to the bc plane). The plasmon is given for light polarised in the direction in which the crystal conducts best. That polarisation's ε₁ first rises through zero at 1.95 eV, but with an ε₂ of 3.2 that is too damped to count as a plasmon. With such a loss a zero counts only if its width is under a fifth of its energy, and this one's width is 1.58 eV. The lowest zero that is sharp, or has little loss, is the plasmon at 14.67 eV.", "Up to 8 eV, the mean ε₂ of the transitions between bands has local peaks of 3.3 at 1.8 eV and 9.3 at 4.8 eV. For light polarised in the direction in which the crystal conducts best, the ε₂ of the transitions between bands is already over 1 at 0.3 eV, the lowest energy that is looked at, so no onset is given. A clear window, in which it stays under 1 just above the plasmon, is looked for only where the plasmon lies under 5 eV.", "At 633 nm, depending on the polarisation, the reflectance runs from 14 to 24%, a contrast of 10 points.", "Between 0.5 and 5 eV, a small sphere of it in water absorbs with its most prominent peak at 1.41 eV, where its cross-section for each volume is 56 μm² per μm³ and ε is −3.8 + 1.9i for the polarisation that absorbs most. The sphere's plasmon needs ε₁ near −3.5 and a small ε₂.", "From 6.24 eV to 6.67 eV, ε₁ is negative for one polarisation and positive for another, and that is the widest of several such stretches. But to count as hyperbolic it has to be larger in size than ε₂ in both, and no such range is 0.05 eV wide. Within that stretch it comes nearest at 6.44 eV, where ε is −0.56 + 7.8i at 39° from c and 0.52 + 7.3i at 20° from a."]}, "run_times": {"this_property": ["r²SCAN+rVV10 single point with independent-particle optics (8 atoms, 240 k-points, 120-point k-mesh for the optics, 158 bands, k·p interpolation between the k-points): 58 s on 16 vCPUs (AMD EPYC)."]}}